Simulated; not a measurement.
{"formula": "Li2B2Se5", "space_group": "C2/c", "property": "Seebeck coefficient against doping and temperature", "of": {"carriers": "electrons"}, "method": {"name": "Boltzmann equation at a constant relaxation time, on HSE06's bands with spin–orbit coupling, as our own script fitted them to its levels and r²SCAN's", "program": "The DFT code and BoltzTraP2 26.3.1", "known_error": "In our only tests with gaps over 1 eV in r²SCAN, on three oxides and TiCoSb, whose gaps reach 2.2 eV, it fell short of all 14 measured coefficients, typically by a third. Our checks add no k-points between the lines that a note describes, so a value can occasionally be off by several times what they show, above all where many bands cross near an edge, as in a supercell."}, "notes": ["Each mass is that of one parabolic band with as many electrons and the same conductivity or Seebeck coefficient.", "The values without an axis are for grains of all orientations side by side. In so low a symmetry the axes are the conductivity's principal ones, which are found anew at each doping and temperature.", "While one sign of carrier conducts, the coefficient depends on how the relaxation time changes with energy, and not on its length. The second set of values has scattering in proportion to the density of states, which in doped crystals missed measurements by more, nearly always falling short, and sometimes had the wrong sign.", "The highest power factor is sought among the dopings of 10¹⁷ to 10²¹ per cm³ that give the coefficient the carriers' own sign, and leave the Fermi level within 0.5 eV of the gap.", "Doping only moves the Fermi level in the static crystal's bands, which is crude at 10²¹ per cm³. Phonon drag and polarons are left out, and whether the crystal can be so doped or so heated isn't calculated.", "The remaining notes are on the crystal's structure and ground state.", "The gap in r²SCAN is typically 20 to 30% too narrow, by our tests."], "values": {"net_doping_per_cm3": [1e+18, 1e+19, 1e+20, 1e+21], "seebeck_coefficient_microvolt_per_K": {"300 K": [-478, -282, -108, -30], "600 K": [-566, -368, -181, -55], "900 K": [-623, -425, -233, -80]}, "seebeck_coefficient_with_scattering_by_density_of_states_microvolt_per_K": {"300 K": [-438, -243, -71, 31], "600 K": [-513, -316, -127, 22], "900 K": [-561, -363, -169, 0]}, "seebeck_coefficient_by_axis_microvolt_per_K": {"best conducting": {"300 K": [-478, -282, -108, -27], "600 K": [-566, -368, -181, -48], "900 K": [-621, -423, -231, -73]}, "second": {"300 K": [-474, -278, -104, -37], "600 K": [-560, -363, -177, -69], "900 K": [-622, -425, -235, -95]}, "third": {"300 K": [-498, -301, -121, -26], "600 K": [-582, -384, -193, -47], "900 K": [-631, -433, -239, -70]}}, "conductivity_over_relaxation_time_1e18_per_ohm_m_s": {"300 K": [0.038, 0.38, 3.6, 22], "600 K": [0.034, 0.34, 3.2, 19], "900 K": [0.028, 0.28, 2.6, 16]}, "conductivity_over_relaxation_time_by_axis_1e18_per_ohm_m_s": {"best conducting": {"300 K": [0.062, 0.62, 5.8, 36], "600 K": [0.056, 0.55, 5.2, 31], "900 K": [0.045, 0.45, 4.3, 26]}, "second": {"300 K": [0.042, 0.41, 3.8, 21], "600 K": [0.036, 0.35, 3.3, 19], "900 K": [0.029, 0.29, 2.7, 17]}, "third": {"300 K": [0.011, 0.11, 1.2, 8.6], "600 K": [0.011, 0.11, 1.1, 7.4], "900 K": [0.01, 0.1, 0.96, 6.1]}}, "fermi_level_above_the_conduction_band_bottom_eV": {"300 K": [-0.08, -0.02, 0.08, 0.31], "600 K": [-0.22, -0.1, 0.04, 0.29], "900 K": [-0.38, -0.2, -0.01, 0.25]}, "conductivity_mass_in_electron_masses": {"300 K": [0.73, 0.74, 0.78, 1.3], "600 K": [0.82, 0.83, 0.88, 1.5], "900 K": [1.0, 1.0, 1.1, 1.7]}, "seebeck_mass_in_electron_masses": {"300 K": [0.89, 0.88, 0.85, 1.0], "600 K": [0.87, 0.87, 0.88, 0.93], "900 K": [0.91, 0.91, 0.92, 0.93]}, "highest_power_factor_over_relaxation_time_1e10_W_per_m_K2_s": {"300 K": 4.5, "600 K": 11, "900 K": 16}, "doping_at_that_power_factor_per_cm3": {"300 K": 5e+19, "600 K": 2e+20, "900 K": 3e+20}, "seebeck_coefficient_at_that_power_factor_microvolt_per_K": {"300 K": -149, "600 K": -151, "900 K": -164}, "gap_of_these_bands_eV": 2.48}, "structure": {"cell": {"a": 10.71, "b": 5.333, "c": 12.472, "beta": 109.99}, "sites": [["Li", "8f", 0.1237, 0.0207, 0.4323], ["B", "8f", 0.141, 0.4475, 0.7077], ["Se", "4e", 0, 0.7543, 0.25], ["Se", "8f", 0.0655, 0.3384, 0.061], ["Se", "8f", 0.245, 0.3195, 0.3391]], "relaxed_in": "r²SCAN", "starting_structure": "a measured one from the Crystallography Open Database"}, "ground_state": {"method": "r²SCAN", "program": "dft", "energy_above_hull_meV_per_atom": 0, "magnetic_order": "none"}, "notes_on_the_results": {"notes": ["The bands are r²SCAN's, corrected by a fit to HSE06's own levels at 36 k-points. Near the edges the fit misses a point that is left out of it by about 4 meV, on average.", "The bands have a gap of 2.48 eV, against a gap of 1.93 eV in r²SCAN with spin–orbit coupling.", "Within 0.3 eV of their bottom, the conduction bands have minima at the zone-boundary point k = (1, 0, 0) (one valley). Here k is in the reciprocal axes of the conventional cell. Valleys with a barrier of under 15 meV between them count as one. Where two bands cross, the interpolation can make the crossing look like a valley.", "The sums count the calculated bands' states within 1.2 eV of the band edges, with BoltzTraP2's limit on the Fermi function's argument (fd._FD_XMAX) set to 60. For the second set, our script finds the mean squared velocity at each energy in bins of 0.005 meV, on up to eight randomly shifted k-meshes.", "BoltzTraP2 interpolated the bands from 2,000 k-points that symmetry leaves distinct, and misses further points near the edges by about 1 meV. The crystal's lattice planes lie up to 11.7 Å apart, so each k-point near a band edge was put on a line of 16 across the zone, at right angles to those planes. As a check, the sums were repeated with lines of half as many, and with a Fourier series that is smoother from one line to the next, each time with other random shifts. That changes the given tables of Seebeck coefficients and conductivities by 1% or less, with a coefficient's size taken as at least 86 μV/K and at most 500."]}, "run_times": {"this_property": ["r²SCAN+SOC single point with band energies, 7 runs (18 atoms, 36 k-points): from 16 s (bands at 6 k-points) to 83 s (bands at 82 k-points) on 16 vCPUs, summing to 5.1 min.", "Gaussian-process model of a hybrid's correction to the bands, 3 runs: 1 to 2 s each on 4 vCPUs (Intel Xeon), summing to 4 s.", "HSE06+SOC single point with band energies, 4 runs (18 atoms, 15 k-points, light settings): from 90 s (bands at 6 k-points) to 2.0 min (bands at 9 k-points) on 32 vCPUs (Intel Xeon), summing to 6.9 min.", "r²SCAN+SOC single point with band energies, 21 runs (18 atoms, 36 k-points, bands at 86 k-points): 43 s to 8.4 min each on 16 vCPUs (Intel Xeon), summing to 45 min.", "BoltzTraP2, band interpolation and Boltzmann transport, 3 runs (18 atoms, 8 bands): from 16 s (1,008 irreducible k-points) to 50 s (2,000 irreducible k-points) on 4 vCPUs (AMD EPYC), summing to 1.8 min.", "BoltzTraP2, band interpolation and search for valleys (18 atoms, 8 bands, 200 irreducible k-points): 4 s on 4 vCPUs (AMD EPYC).", "Together these used 17 vCPU-hours."]}}